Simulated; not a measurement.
{"formula": "Cr2IrB2", "space_group": "Pnnm", "property": "relaxed structure and formation energy", "method": {"name": "r²SCAN", "program": "dft", "known_error": "On magnetic metals in our tests, it missed measured formation enthalpies by 0.08 eV per atom and volumes by 2% on average."}, "notes": ["A learned potential took the relaxation's first steps, and DFT finished it. No distortion of lower symmetry was looked for, except any that an order of spins or orbitals brings, so the crystal may be unstable against one.", "The values with spin–orbit coupling rest on a further run, with no atom moved and the spins started along c. All the others leave it out.", "The hull is built from a list of measured and predicted phases of these elements, in the same method. Most of those were relaxed by a learned potential and then loosely by DFT, which in a few left the potential's cell as it was.", "In our tests the cohesive energies of 22 transition metals missed by 0.4 eV per atom on average, and a compound carries its elements' errors in proportion.", "The states at the Fermi level are averaged over about 0.1 eV.", "A label such as Cr1 counts that element's sites, in the structure's order.", "r²SCAN puts the magnetic metals Cr, Fe and Co too low in energy beside many of their compounds, so one that has been made can seem unstable, most of all where that element is among its competing phases. In our tests, the formation energies of CoSb, Co₂P, Zr₂Co, HfCo₂, FeGe, FeSi and Cr₃Si lay about 0.1 to 0.2 eV per atom above measured ones, but those of Pt's alloys with Cr or Fe (CrPt₃, FePt, FePt₃ and Fe₃Pt) lay about as far below.", "r²SCAN can give a metal moments that are too large, or that the real one lacks, and can choose the wrong order."], "structure": {"cell": {"a": 6.988, "b": 9.013, "c": 3.236}, "sites": [["Cr", "4g", 0.0759, 0.1308, 0], ["Cr", "4g", 0.3104, 0.87, 0], ["Ir", "4g", 0.1257, 0.6096, 0], ["B", "4g", 0.3797, 0.2618, 0], ["B", "4g", 0.3824, 0.4586, 0]], "relaxed_in": "r²SCAN", "before_relaxation": {"source": "a calculated one from the Materials Project", "space_group": "Pnnm", "cell": {"a": 7.207, "b": 9.333, "c": 2.906}, "sites": [["Cr", "4g", 0.0644, 0.1395, 0], ["Cr", "4g", 0.3078, 0.8614, 0], ["Ir", "4g", 0.1238, 0.6054, 0], ["B", "4g", 0.3761, 0.2725, 0], ["B", "4g", 0.3836, 0.463, 0]]}}, "values": {"formation_energy_eV_per_atom": -0.354, "energy_above_hull_meV_per_atom": 20, "cohesive_energy_eV_per_atom": 5.65, "band_gap_eV": 0.0, "states_at_fermi_level_per_eV_per_atom": 0.42, "unenhanced_sommerfeld_coefficient_mJ_per_K2_per_mol_of_atoms": 0.98, "density_g_per_cm3": 10.36, "volume_Å3_per_atom": 10.19, "magnetic_order": "antiferromagnetic", "kind_of_order_is_decided_in_this_method": true, "net_moment_μB_per_formula_unit": 0.0, "formation_energy_with_spin_orbit_eV_per_atom": -0.354, "band_gap_with_spin_orbit_eV": 0.0, "states_at_fermi_level_with_spin_orbit_per_eV_per_atom": 0.41, "dimensions_of_bonding": 3, "is_polar": false, "nearest_neighbours_Å": {"B–B": 1.77, "Ir–B": 2.12, "Cr–B": 2.25}, "neighbours": {"Cr1": "7 B (4 at 2.26, 2 at 2.33 and 1 at 2.43 Å), 5 Cr at 2.59 to 2.87 Å and 3 Ir (2 at 2.65 and 1 at 2.73 Å)", "Cr2": "5 B (2 at 2.25, 2 at 2.31 and 1 at 2.47 Å), 5 Ir (1 at 2.68 and 4 at 2.74 Å) and 4 Cr (1 at 2.70, 2 at 2.81 and 1 at 2.87 Å)", "Ir": "3 B (2 at 2.12 and 1 at 2.25 Å), 1 Ir at 2.64 Å and 8 Cr at 2.65 to 2.74 Å", "B1": "1 B at 1.77 Å, 2 Ir at 2.12 Å and 6 Cr at 2.31 to 2.47 Å", "B2": "2 B at 1.77 and 1.81 Å (115° apart), 6 Cr (2 at 2.25 and 4 at 2.26 Å) and 1 Ir at 2.25 Å"}, "lowest_mixture_of_other_formulas": [{"formula": "CrB", "space_group": "I4_1/amd", "share_of_atoms": 0.708, "formation_energy_eV_per_atom": -0.424, "structure_is_from": "the Materials Project"}, {"formula": "CrIr3", "space_group": "Pm-3m", "share_of_atoms": 0.185, "formation_energy_eV_per_atom": -0.249, "structure_is_from": "the Materials Project"}, {"formula": "Ir4B3", "space_group": "Fmm2", "share_of_atoms": 0.108, "formation_energy_eV_per_atom": -0.26, "structure_is_from": "our own calculations"}], "energy_above_that_mixture_meV_per_atom": 20}, "notes_on_the_results": {"notes": ["The formation energy is relative to antiferromagnetic bcc Cr, fcc Ir and α-rhombohedral B.", "Another structure of this formula, one from the Materials Project in space group Cmcm, lies 18 meV per atom below the crystal. That structure has a formation energy of −0.372 eV per atom and 10.0 Å³ per atom, and is listed with 20 atoms in its primitive cell. On its own mesh of k-points, that structure's gap is zero in r²SCAN. The Materials Project or the COD lists a sample in that space group."]}, "run_times": {"relaxation_and_ground_state": ["r²SCAN single point, 2 runs (20 atoms): 34 s (216 k-points, light settings) and 1.7 min (60 k-points, spin-polarised) on 4 vCPUs (Intel Xeon).", "r²SCAN single point, 97 runs (spin-polarised): from 14 s (20 atoms, 192 k-points, light settings) to 9.0 min (40 atoms, 120 k-points, light settings) on 16 vCPUs, summing to 3.6 h.", "r²SCAN single point (40 atoms, 144 k-points, spin-polarised, light settings): 4.7 min on 32 vCPUs (AMD EPYC).", "r²SCAN relaxation, with its SCF unconverged (20 atoms, 192 k-points, spin-polarised): 73 s on 16 vCPUs (AMD EPYC).", "r²SCAN relaxation, 13 runs (spin-polarised): from 1.7 min (40 atoms, 96 k-points, 2 steps) to 26 min (40 atoms, 120 k-points, 18 steps) on 16 vCPUs (AMD EPYC), summing to 2.5 h.", "r²SCAN single point, with its SCF unconverged (40 atoms, 144 k-points, spin-polarised, light settings): 5.3 min on 16 vCPUs (AMD EPYC).", "r²SCAN single point with band energies (20 atoms, 440 k-points, bands at 219 k-points, spin-polarised): 2.9 min on 16 vCPUs (AMD EPYC).", "r²SCAN single point with density of states (20 atoms, 108 k-points, 864-point k-mesh for the density of states, spin-polarised): 57 s on 16 vCPUs (AMD EPYC).", "r²SCAN+SOC single point with density of states (20 atoms, 108 k-points, 864-point k-mesh for the density of states): 8.0 min on 16 vCPUs (AMD EPYC).", "Together these used 105 vCPU-hours."]}}